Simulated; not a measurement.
{"property": "XPS core-level shifts at a defect", "host": "bixbyite Y₂O₃", "formula": "Y2O3", "space_group": "Ia-3", "defect": "an interstitial O", "symbol": "O_i(-2)", "charge": -2, "series": ["Core-level shifts of the host's atoms around native defects in bixbyite Y₂O₃"], "method": "Every value is calculated by DFT, and not measured, in the plane-wave PAW program VASP 6.6.1. The cell has 160 sites, on a lattice from r²SCAN in our DFT code, with one mean-value k-point, a cutoff of 410 eV and the PAW files O and Y_sv. The start is the lowest state of this charge in an earlier search of many sites, shapes and spins, in r²SCAN and HSE06. Its relaxation is in the meta-GGA r²SCAN, as a closed shell. That state's bonds, charges and core levels are used to choose at most three atoms, within 5.5 Å of the defect. On that structure, r²SCAN, the screened hybrid HSE06 and the GGA PBEsol give each one's binding energy as the difference of two total energies (ΔSCF), without and with a whole core hole. Its electron leaves the cell, the valence electrons relax, and the atoms and the other core electrons are held. The hole has no spin, and there is no spin–orbit coupling. Such an energy holds a constant of the PAW file, so only its shift is given, from a reference in the same supercell. Our own code aligns each cell with the perfect one by its far atoms' core levels, and takes out the potential of a charged defect's images, as Kumagai and Oba's point charges (Phys. Rev. B 89, 195205) in the crystal's calculated static permittivity. Bader charges are from critic2, with the smooth valence density summed in the whole density's basins, so they can differ from all-electron ones. The warm-ups start from neutral atoms' density, which in a charged cell draws a harmless warning from VASP's mixer (BRMIX).", "definitions": "A positive shift is to a higher binding energy. It's that between two peaks of one sample, with one Fermi level, in the limit of few defects. A defect that moves the Fermi level also moves all the peaks together, which isn't counted. A charged defect's own potential is counted, with no screening by free carriers or by a nearby defect of the other sign. The initial-state part is from the Kohn–Sham core level in the ground state, and the screening part is the rest, which is negative where the electrons screen the hole better than at the reference. The final state is the one that an SCF with a closed shell reached, and there are no satellites, widths or intensities. Few atoms lie beside a dilute defect, so a shift doesn't show that its peak could be seen. A small v is a vacancy.", "lab_check": "This method missed its lab check, whose mark was a mean miss of 25%. On 36 shifts of a host's atom with one or two known bonds changed, r²SCAN's mean miss was 0.63 eV, or 56% of the measured shifts' mean size (59% in HSE06 and 52% in PBEsol). Of the 34 that were measured at 0.3 eV or more, it gave 33 the right sign and 1 almost no shift, but it gave the smaller shift of Si–H in silicon the wrong sign. All are lines of O, C, Si, Ge or As, so no metal's line was checked, and none was measured at a lone defect in a bulk crystal. They are of the same bond at a surface, at an interface or in a film, where its strain, screening and charge differ. Our shift was too large in 13 of the 14 where our defect was charged (mostly O–H), and too small in 15 of the 22 where it was neutral. On 6 shifts between two forms of a guest, mostly in heavily doped or implanted samples, r²SCAN's mean miss was 2.55 eV (89%), with every sign right. Most of that miss is from two shifts in SiO₂ between forms of opposite charge, which it made about 2.5 times too large.", "known_error": "In our tests in r²SCAN, a cell about twice as large moved 35 shifts at 16 charged defects by a mean 0.02 eV (1.5% of their mean size) and at most 0.08, and 12 shifts at 6 neutral ones by a mean 0.04 eV (6%) and at most 0.15, at a deep defect in silicon. A cutoff of 600 eV with harder PAW files for the light elements moved 20 shifts by a mean 0.01 eV (0.7%). Like atoms' core levels in the perfect cells differ by up to 0.04 eV, and mostly by under 0.01, so a shift of under 0.1 eV means little. Searching 61 defects again, with three times the random moves, found a lower state at 7 of their 183 stable charges (4%).", "lines": [{"line": "O 1s", "atom": "O1", "which": "part of the defect itself, on no site of O's own or sharing one", "neighbours_in_r²SCAN": "4 Y at 2.22 Å and 6 O at 2.63 to 2.68 Å", "Bader_charge_in_r²SCAN_e": -1.4, "against": "the line of O in the perfect crystal", "shift_eV": {"r²SCAN": -1.46, "HSE06": -1.5, "PBEsol": -1.33}, "agreement_between_methods": "The three methods agree on the sign. They span 0.17 eV, or 12% of their mean size.", "parts_in_r²SCAN_eV": {"initial_state": -1.54, "screening": 0.08}, "alignment_and_images_included_in_r²SCAN_eV": -0.43, "reference_sites_in_r²SCAN": [{"neighbours": "4 Y at 2.25 to 2.33 Å", "Bader_charge_e": -1.47}]}, {"line": "Y 3d", "atom": "Y4", "which": "the Y whose bonds the defect changes most, or one of several such, which is on or near a site of its own, 2.2 Å from the nearest part of the defect", "neighbours_in_r²SCAN": "7 O at 2.22 to 2.51 Å", "Bader_charge_in_r²SCAN_e": 2.21, "against": "the line of Y on the same kind of site in the perfect crystal", "shift_eV": {"r²SCAN": -0.74, "HSE06": -0.78, "PBEsol": -0.7}, "shift_from_the_mean_line_of_all_its_sites_eV": {"r²SCAN": -0.76, "HSE06": -0.81, "PBEsol": -0.73}, "agreement_between_methods": "The three methods agree on the sign. They span 0.08 eV, or 11% of their mean size.", "parts_in_r²SCAN_eV": {"initial_state": -0.71, "screening": -0.03}, "alignment_and_images_included_in_r²SCAN_eV": -0.42, "reference_sites_in_r²SCAN": [{"share": 0.25, "neighbours": "6 O at 2.28 Å", "Bader_charge_e": 2.21, "shift_from_the_mean_eV": 0.08}, {"is_this_atom's": true, "share": 0.75, "neighbours": "6 O at 2.25 to 2.33 Å", "Bader_charge_e": 2.2, "shift_from_the_mean_eV": -0.03}]}], "structure_in_r²SCAN": {"shape": "One O lies between the sites, with 4 Y at 2.22 Å and 6 O at 2.63 to 2.68 Å.", "largest_force_eV_per_Å": 0.02, "triplet_above_the_closed_shell_at_this_structure_and_k_point_eV": 4.74, "nearest_and_most_shifted_atoms": {"columns": "atom, x, y and z (Å from the defect's middle), Bader charge (e), and initial-state shift (eV; O 1s and Y 3d) from its own site in the perfect crystal, or for one of the defect's own atoms from its reference", "rows": ["O1 0.000 0.000 0.000 -1.40 -1.54", "Y2 1.304 -1.078 -1.434 +2.21 -0.71", "Y3 -1.078 -1.434 1.304 +2.21 -0.71", "Y4 -1.434 1.304 -1.078 +2.21 -0.71", "Y5 1.284 1.284 1.284 +2.21 -0.63", "O6 0.496 -2.587 0.027 -1.44 -0.86", "O7 -2.587 0.028 0.496 -1.44 -0.86", "O8 0.027 0.497 -2.587 -1.44 -0.86", "O9 2.682 -0.081 0.043 -1.45 -0.76", "O10 -0.082 0.044 2.682 -1.45 -0.76", "O11 0.043 2.682 -0.082 -1.45 -0.76", "O12 -2.462 -2.811 -0.072 -1.47 -0.49", "O13 -0.072 -2.462 -2.811 -1.47 -0.49", "O14 -2.811 -0.072 -2.462 -1.47 -0.49", "O15 2.916 0.086 -2.813 -1.47 -0.54", "O16 0.085 -2.813 2.916 -1.47 -0.54"]}, "primitive_cell_Å": ["5.3045 5.3045 5.3045", "5.3045 -5.3045 -5.3045", "-5.3045 5.3045 -5.3045"], "supercell_matrix": [[-1, 1, 0], [0, -1, 1], [1, 2, 1]], "nearest_image_Å": 15}, "run_times": ["r²SCAN relaxation in VASP, with core levels and a triplet's single point (161 atoms): 1,624 s on 16 vCPUs (AMD EPYC).", "r²SCAN relaxation of the perfect cell in VASP, with core levels and Bader charges (160 atoms): 566 s on 16 vCPUs (AMD EPYC).", "r²SCAN single point in VASP, and its Bader charges in critic2, 2 runs (160 to 161 atoms): 519 to 779 s each on 16 vCPUs (AMD EPYC).", "r²SCAN single points without a core hole and with each, in VASP, from a semilocal warm-up, 3 runs (160 to 161 atoms): 897 to 3,636 s each on 16 vCPUs (AMD EPYC, Intel Xeon).", "HSE06 single point without a core hole, in VASP, from a semilocal warm-up, 2 runs (160 to 161 atoms): 2,363 to 3,844 s each on 16 vCPUs (AMD EPYC, Intel Xeon).", "HSE06 single point with a core hole, in VASP, from a semilocal warm-up, 5 runs (160 to 161 atoms): 3,004 to 4,966 s each on 16 vCPUs (AMD EPYC, Intel Xeon).", "PBEsol single points without a core hole and with each, in VASP, from a semilocal warm-up, 3 runs (160 to 161 atoms): 494 to 1,552 s each on 16 vCPUs (AMD EPYC, Intel Xeon).", "PBEsol single point without a core hole, in VASP, from a semilocal warm-up (160 atoms): 256 s on 16 vCPUs (AMD EPYC)."]}